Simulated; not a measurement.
{"step": "cyclo[C(CHCH3)CHCHCHCH]* → cyclo[C(CHCH2)CHCHCHCH]* + H*", "face": "Ru(10-11)", "about": "Part of a network of reactions for the thermal atomic layer deposition of Ru on itself. The slab was cut from the crystal at rev-vdW-DF2's lattice (a = 2.711, c = 4.276 Å), and is 6.5 Å thick, with its lowest 50% of atoms held. In rev-vdW-DF2 its surface energy is 10% above that of the lowest face that was tried, (0001). In rev-vdW-DF2's tests of this slab with Cl, CO and an adatom, a finer k-mesh than the energies' moved an energy of adsorption by up to 0.02 eV (1.0%), a wider cell (where the site was the same) by 0.008 eV (0.4%), and more held layers by 0.09 eV (4.8%), where the percentages are of those energies' mean size.", "method": "Plane-wave PAW DFT in our DFT code. rev-vdW-DF2 made the structures and vibrations, from starts that learned potentials proposed, and r²SCAN+rVV10, optB88-vdW and RPBE are single points on those structures. optB88-vdW is close kin to rev-vdW-DF2, so their agreement shows little, and RPBE has no dispersion, so it binds large fragments too weakly. A star marks what is adsorbed. Each fragment is alone in its cell on a clean face, where a film that grows is crowded and rough. Energies are electronic, with no zero-point energy unless they say so. The slab is Ru56, with its lowest 28 atoms held, in a cell of 0.93 nm² by 22.5 Å, with a dipole correction. Its k-mesh is 2×2 shifted for structures and 3×3 for energies, which are extrapolated from a Gaussian smearing of 0.2 eV. Each energy had a search for lower electronic states. rev-vdW-DF2's also tested for a magnet, and the other methods have spin only where it found one. Wavenumbers are with the slab held still, so by the reduced mass the stretch of a bond to one of its atoms is too low, by up to about half where that atom is much the lighter. Reactants and products are each at their lowest found, and apart, from runs that aren't among those timed here. Free molecules and solids were relaxed in rev-vdW-DF2 too, in cells and meshes of their own, and each method has one cutoff for them and the slab. Atoms count as bonded within 1.22 times the sum of their covalent radii plus 0.1 Å, and hollows of different stacking aren't told apart.", "search": "The learned potential PET-MAD began 18 scans and 40 guesses with the bonds half made, and refined the lowest, which it also tried at 24 other places. Another learned potential climbed from 32 copies of the lowest tops. DFT tried 2 of the lowest paths, and a lower one may exist. Moves between sites and conformers are taken to be faster than the step. One calculator jumped between all these structures, which is the likely cause of any warning on its trajectory's energy.", "known_errors": ["Against 15 barriers of small molecules on Ru, Rh, Ir and NiAl, derived from measurements (three are those of functionals that match molecular beams, one of them RPBE), the mean absolute error was 0.41 eV (46% of the mean size) in rev-vdW-DF2, 0.50 (55%) in r²SCAN+rVV10, 0.35 (39%) in optB88-vdW and 0.16 (18%) in RPBE. On average rev-vdW-DF2 put the 7 from the gas 0.56 eV (77%) too low, the 5 splittings on the surface 0.29 eV (31%) too low and the 3 recombinations 0.28 eV (22%) too high. In rev-vdW-DF2, 29 differences between them of over 0.2 eV (0.87 on average) were 58% off, and 86% had the right sign. So rev-vdW-DF2 missed our pass mark (0.2 eV and 25%, with differences under 50% off and 85% right in sign). RPBE met it. Trends between faces are barely tested. No measured case had a halogen, a precursor or a large ligand, or was on Mo or a silicide.", "A random 162 steps were searched again on PET-MAD alone, about three times as hard and from another seed. In rev-vdW-DF2 its top was over 0.1 eV lower (about 14% of a typical barrier) in 24, and that much higher in 11. Only 10 of the lower ones were converged saddles that lead to the products, and those were at most 0.5 eV lower.", "As a test of the program alone, VASP made r²SCAN+rVV10 single points on the same structures for 1099 steps of smaller fragments without spin. Its barriers differed from our DFT code's by a mean 0.004 eV (0.6% of their mean size), and by at most 0.03."], "outcome": "The top is a saddle that was converged on DFT's forces, with a negative curvature along its mode. DFT relaxations from its two sides gave the structures before and after it. Those could stop at 0.05 eV/Å, so either may be a shelf and no true minimum.", "top_above_the_reactants_eV": {"rev-vdW-DF2": 0.32, "r²SCAN+rVV10": 0.31, "optB88-vdW": 0.41, "RPBE": 0.45, "range": "0.14 eV, 38% of their mean size (0.10 eV without RPBE)"}, "top_above_the_free_molecule_eV": {"rev-vdW-DF2": -3.66, "r²SCAN+rVV10": -4.17, "optB88-vdW": -3.32, "RPBE": -1.47, "range": "2.70 eV, 86% of their mean size (0.85 eV without RPBE)", "signs": "agree"}, "reaction_energy_eV": {"rev-vdW-DF2": -0.44, "r²SCAN+rVV10": -0.5, "optB88-vdW": -0.39, "RPBE": -0.25, "range": "0.25 eV, 63% of their mean size (0.11 eV without RPBE)", "signs": "agree"}, "rates": {"about": "By transition-state theory, at kT/h over the highest in free energy of the top and the two sides, with no tunnelling, diffusion or count of equivalent paths. Where two fragments meet, a constant is per site, and is to be multiplied by both coverages. The adsorbate's atoms vibrate harmonically on a rigid slab, with imaginary modes and those under 50 cm⁻¹ raised to that, which understates the entropy of what is loosely bound.", "°C": [200, 300, 400], "forward": {"rev-vdW-DF2_zero_point_change_to_the_top_eV": -0.13, "rev-vdW-DF2_prefactor_over_the_top_at_300_°C_per_s": "5.5e+12", "log10_rate_constant_per_s": {"rev-vdW-DF2": [10.7, 11.1, 11.4], "r²SCAN+rVV10": [10.8, 11.2, 11.5], "optB88-vdW": [9.7, 10.3, 10.7], "RPBE": [9.3, 9.9, 10.4], "range": [1.5, 1.3, 1.1], "range_without_RPBE": [1.1, 0.9, 0.8]}}, "backward": {"rev-vdW-DF2_zero_point_change_to_the_top_eV": 0.01, "rev-vdW-DF2_prefactor_over_the_top_at_300_°C_per_s": "1.3e+13", "log10_rate_constant_per_s": {"rev-vdW-DF2": [4.9, 6.4, 7.5], "r²SCAN+rVV10": [4.4, 6.0, 7.1], "optB88-vdW": [4.5, 6.1, 7.2], "RPBE": [5.5, 6.9, 7.8], "range": [1.1, 0.9, 0.7], "range_without_RPBE": [0.5, 0.4, 0.4]}}, "from_the_gas": {"about": "Of an ideal gas that is trapped at every collision, and then either leaves or takes this step, on 15 sites a nm².", "collisions_per_site_and_s_at_10_Pa": [8400.0, 7600.0, 7100.0], "log10_chance_per_collision": {"rev-vdW-DF2": [0.0, 0.0, 0.0], "r²SCAN+rVV10": [0.0, 0.0, 0.0], "optB88-vdW": [0.0, 0.0, 0.0], "RPBE": [0.0, 0.0, 0.0], "range": [0.0, 0.0, 0.0], "range_without_RPBE": [0.0, 0.0, 0.0]}}}, "in_rev-vdW-DF2": {"apart": {"cyclo[C(CHCH3)CHCHCHCH]*": "C to 1 Ru (×4); C to 2 Ru (×2)", "cyclo[C(CHCH2)CHCHCHCH]*": "C to 2 Ru; C to 1 Ru (×5)", "H*": "H to 3 Ru"}, "along_the_path": {"before": {"eV_against_the_top_on_the_structures_mesh": -0.13, "parting_C1–H3_Å": 1.17, "bonded": "C to 1 Ru (×5); H to 1 Ru; C to 2 Ru (×2)"}, "top": {"eV_against_the_top_on_the_structures_mesh": 0.0, "parting_C1–H3_Å": 1.48, "bonded": "C to 1 Ru (×5); H to 1 Ru; C to 2 Ru (×2)"}, "after": {"eV_against_the_top_on_the_structures_mesh": -0.49, "parting_C1–H3_Å": 2.33, "bonded": "C to 1 Ru (×5); H to 3 Ru; C to 2 Ru (×2)"}}, "at_the_top": {"bonds_to_the_slab_Å": {"C1–Ru(s)": [2.23], "H3–Ru(s)": [1.72], "C5–Ru(s)": [2.19, 2.4], "C7–Ru(s)": [2.47, 2.52], "C8–Ru(s)": [2.17], "C10–Ru(s)": [2.22], "C12–Ru(s)": [2.25], "C14–Ru(s)": [2.15]}, "own_bonds_Å": {"C1–C5": 1.47, "C5–C7": 1.47, "C7–C8": 1.46, "C8–C10": 1.48, "C10–C12": 1.44, "C7–C14": 1.47, "C12–C14": 1.48}, "bader_charge_e": -0.61, "bader_charges_e": {"C1": -0.1, "C5": -0.16, "C7": -0.09, "C8": -0.13, "C10": -0.13, "C12": -0.13, "C14": -0.13}, "work_function_eV": {"clean": 5.2, "with_it": 3.99}, "d_band_centre_of_the_bonded_atoms_when_clean_eV": -1.38, "largest_move_of_a_slab_atom_Å": 0.13, "wavenumbers_cm-1": "881i 91 120 142 195 266 291 315 382 393 437 535 572 597 611 736 742 743 779 850 861 885 946 952 967 1024 1035 1072 1082 1144 1183 1238 1262 1298 1329 1379 1408 1712 2572 2991 3050 3054 3068 3068 3083", "structure_Å": "C1 0.00 0.00 2.33; H2 0.59 0.71 2.93; H3 -0.55 1.03 1.44; H4 -0.96 -0.25 2.80; C5 0.74 -1.14 1.77; H6 0.26 -2.14 2.01; C7 2.21 -1.17 1.76; C8 3.09 -0.02 1.89; H9 2.76 0.91 2.36; C10 4.46 -0.55 2.11; H11 5.24 0.02 2.62; C12 4.40 -1.98 2.10; H13 5.13 -2.63 2.58; C14 3.00 -2.40 1.87; H15 2.58 -3.29 2.36; Ru(s) 0.08 0.13 0.11; Ru(s) 0.04 -2.61 0.01; Ru(s) 2.76 0.16 -0.24; Ru(s) 2.74 -2.59 -0.26; Ru(s) 5.05 -1.22 0.08"}}, "notes": ["No barrier was sought between the gas and its adsorbed state."], "run_times": ["a search for a fragment's poses with the learned potential PET-MAD (71 atoms): 441 s on 16 vCPUs (Intel Xeon).", "a search for a step's saddles with the learned potential PET-MAD (71 atoms): 361 s on 16 vCPUs (Intel Xeon).", "rev-vdW-DF2 search for a saddle and its ends in our DFT code, with the learned potential PET-MAD choosing the steps (71 atoms): 350 s on 16 vCPUs (AMD EPYC).", "rev-vdW-DF2 relaxation of a slab in our DFT code (56 atoms): 27 s on 16 vCPUs (AMD EPYC).", "rev-vdW-DF2 single point on a slab in our DFT code, with a search for lower electronic states, 3 runs (56 to 71 atoms): 19 to 218 s each on 16 vCPUs (AMD EPYC).", "r²SCAN+rVV10 single point on a slab in our DFT code, with a search for lower electronic states, 2 runs (56 to 71 atoms): 119 to 134 s each on 16 vCPUs (AMD EPYC).", "optB88-vdW single point on a slab in our DFT code, with a search for lower electronic states, 2 runs (56 to 71 atoms): 45 to 50 s each on 16 vCPUs (AMD EPYC).", "RPBE single point on a slab in our DFT code, with a search for lower electronic states, 2 runs (56 to 71 atoms): 65 to 143 s each on 16 vCPUs (Intel Xeon).", "searches for saddles and their ends with a learned potential, and not DFT (71 atoms): 25 s on one shared H100.", "rev-vdW-DF2 force constants of an adsorbate by finite differences in our DFT code, 3 runs (71 atoms): 384 to 400 s each on 16 vCPUs (AMD EPYC, Intel Xeon)."]}